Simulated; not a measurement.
{"formula": "Sr2IrSn6", "space_group": "Amm2", "property": "Bader charges", "method": {"name": "r²SCAN, with Bader's analysis of the density", "program": "our DFT code", "known_error": "In our tests on over 100 crystals, our DFT code's and VASP's mean charges of an element differed by 0.01 e in the median, and by about 0.3 e at most, in perchlorates, where our DFT code's match a calculation with all the electrons."}, "notes": ["Sites are numbered by element in the order of the structure's list, and are given only where an element's atoms differ by 0.05 e or more.", "A Bader charge is not an oxidation state: in a salt it's usually smaller, and in an alloy it also counts how the atoms share the space.", "Our own script averages the atoms' charges, and gives any maximum of the density on a bond between two like atoms of a non-metal or metalloid to those atoms.", "Electrons between the atoms, as in an electride, count as an atom's unless the density has a maximum there.", "The values leave out spin–orbit coupling.", "The remaining notes are on the crystal's structure and ground state.", "r²SCAN puts grey tin, the reference for Sn, about 0.1 eV per atom too far below white tin, the metal (against the real difference in Mehl et al., arXiv:2010.07168). So a metal's formation energy can be about 0.1 eV too high for each Sn atom, as our fit to measured intermetallics also finds, with a wide scatter. That changes its energy above the hull only where elemental Sn is a competing phase."], "structure": {"cell": {"a": 4.601, "b": 4.455, "c": 25.355}, "sites": [["Sr", "2a", 0, 0, 0], ["Sr", "2a", 0, 0, 0.3305], ["Ir", "2b", 0.5, 0, 0.5534], ["Sn", "2a", 0, 0, 0.6082], ["Sn", "2a", 0, 0, 0.7216], ["Sn", "2b", 0.5, 0, 0.1102], ["Sn", "2b", 0.5, 0, 0.2242], ["Sn", "2b", 0.5, 0, 0.4511], ["Sn", "2b", 0.5, 0, 0.8815]], "relaxed_in": "r²SCAN", "starting_structure": "a calculated one from the Alexandria database"}, "values": {"mean_charges_e": {"Sr": 1.39, "Ir": -1.42, "Sn": -0.23}, "charges_of_unlike_sites_e": {"Sn1": 0.22, "Sn2": -0.25, "Sn3": 0.29, "Sn4": -0.27, "Sn5": -0.47, "Sn6": -0.87}, "mean_basin_volumes_Å3": {"Sr": 20.4, "Ir": 27.7, "Sn": 31.9}}, "ground_state": {"method": "r²SCAN", "program": "our DFT code", "energy_above_hull_meV_per_atom": 97, "magnetic_order": "none"}, "run_times": {"this_property": ["Our DFT code, r²SCAN single point with Bader charges (9 atoms, 432 k-points): 1.8 min on 4 vCPUs (Intel Xeon)."]}}